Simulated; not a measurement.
{"formula": "FeGe2", "space_group": "I4/mcm", "property": "a calculation that gave no result", "of": {"calculation": "a search for hops in a learned potential", "settings": {"ion": "Fe", "by": "vacancy"}}, "method": {"name": "a search for hops in a learned potential, for the crystal as relaxed in r²SCAN", "program": "UPET 0.3.1, and the DFT code"}, "notes": ["The remaining notes are on the crystal's structure and ground state.", "r²SCAN puts the magnetic metals Cr, Fe and Co too low in energy beside many of their compounds, so one that has been made can seem unstable, most of all where that element is among its competing phases.", "r²SCAN can give a metal moments that are too large, or that the real one lacks, and can choose the wrong order."], "structure": {"cell": {"a": 5.911, "c": 4.918}, "sites": [["Fe", "4a", 0, 0, 0.25], ["Ge", "8h", 0.1546, 0.6546, 0]], "relaxed_in": "r²SCAN", "starting_structure": "a calculated one from the Materials Project"}, "ground_state": {"method": "r²SCAN", "program": "dft", "energy_above_hull_meV_per_atom": 130, "magnetic_order": "antiferromagnetic"}, "notes_on_the_results": {"notes": ["No barrier is given for Fe by vacancies in all three directions, since the lowest path that was found between Fe's own sites needs a hop of 4.18 Å, while Ge's lie 2.55 Å from them, so that a cycle of jumps through those, which isn't tried, may be lower. So DFT had no sound path to calculate. The search ran in the learned potential PET-OMat, in a supercell of 48 atoms that repeats every 9.7 Å, with the crystal's lattice held. The vacancy and its saddles were then relaxed again in a cell of 288 atoms (16.7 Å), whose energies are given. Energies are counted from the vacancy's lowest form. The hops are one of 2.46 Å along c, with its saddle at 1.43 eV; one of 4.18 Å along ⟨110⟩, at 2.65 eV; one of 5.91 Å along a, at 2.66 eV; one of 4.85 Å along ⟨111⟩, at 2.76 eV. As the potential relaxes them, without DFT, the hops that it followed to a saddle cross the crystal in all three directions at 2.65 eV, which fails a check and may be far off. That figure doesn't count as a value. Every barrier, place, length and energy here, but the perfect crystal's, comes from structures that the learned potential relaxed and DFT didn't. For such a defect a potential can be much farther from DFT than for a simple ion in a salt. In the supercell the potential has 1.36 eV for the saddle that limits its own easiest path, and on the same structures, with no atom moved, a second potential, MACE-MPA-0, has 1.36 eV."]}, "run_times": {"this_calculation": ["The learned potential PET-OMat, relaxations and nudged elastic bands for a vacancy's hops, then single points of the smaller cell in MACE-MPA-0 (47 atoms, at least 4 paths, minima and saddles relaxed again with 287 atoms): 41 min on 16 vCPUs (AMD EPYC)."]}}